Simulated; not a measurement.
{"fragment": "CH3N(CH2)NH2", "formula": "C2H7N2", "face": "Mo(110)", "about": "Part of a network of reactions for the thermal atomic layer deposition of Mo on itself. The slab was cut from the crystal at rev-vdW-DF2's lattice (a = 3.149 Å), and is 6.7 Å thick, with its lowest 50% of atoms held. In rev-vdW-DF2's tests of this slab with Cl, CO and an adatom, a finer k-mesh than the energies' moved an energy of adsorption by up to 0.03 eV (1.5%), a wider cell (where the site was the same) by 0.02 eV (0.8%), and more held layers by 0.02 eV (0.9%), where the percentages are of those energies' mean size. ", "method": "Plane-wave PAW DFT. rev-vdW-DF2 made the structures and vibrations, from starts that learned potentials proposed, and r²SCAN+rVV10, optB88-vdW and RPBE are single points on those structures. optB88-vdW is close kin to rev-vdW-DF2, so their agreement shows little, and RPBE has no dispersion, so it binds large fragments too weakly. A star marks what is adsorbed. Each fragment is alone in its cell on a clean face, where a film that grows is crowded and rough. Energies are electronic, with no zero-point energy unless they say so. The slab is Mo64, with its lowest 32 atoms held, in a cell of 1.12 nm² by 25 Å, with a dipole correction. Its k-mesh is 2×2 shifted for structures and 3×3 for energies, which are extrapolated from a Gaussian smearing of 0.2 eV. Each energy had a search for lower electronic states. rev-vdW-DF2's also tested for a magnet, and the other methods have spin only where it found one. Free molecules and solids were relaxed in rev-vdW-DF2 too, in cells and meshes of their own, and each method has one cutoff for them and the slab. Atoms count as bonded within 1.22 times the sum of their covalent radii plus 0.1 Å, and hollows of different stacking aren't told apart. Wavenumbers are with the slab held still, so by the reduced mass the stretch of a bond to one of its atoms is too low, by up to about half where that atom is much the lighter.", "search": "The learned potential PET-MAD relaxed 112 starts, which were made by docking it at random sites. It then tried 64 changes to the lowest. Another learned potential relaxed 144 more starts. DFT relaxed 5 of the proposed structures.", "known_errors": ["Against 9 binding energies of H, O and small molecules on Ru, Rh and Ir, derived from measurements, the mean absolute error was 0.33 eV (29% of the mean size) in rev-vdW-DF2, 0.49 (43%) in r²SCAN+rVV10, 0.33 (29%) in optB88-vdW and 0.29 (25%) in RPBE. In rev-vdW-DF2, all of them were too strong. RPBE's error is mostly that of NH₃ and two alkanes, which it binds too weakly or not at all. In rev-vdW-DF2, 7 differences between them of over 0.2 eV (0.61 on average) were 25% off, and 100% had the right sign. So rev-vdW-DF2 missed our pass mark (0.2 eV and 25%, with differences under 50% off and 85% right in sign). Trends between faces are barely tested. No measured case had a halogen, a precursor or a large ligand, or was on Mo or a compound.", "A random 75 early fragments were searched again, about three times as hard and from another seed. In rev-vdW-DF2 that found a state over 0.1 eV lower (3% of a mean formation energy) in 6 of them, by at most 0.8 eV. The larger ones among them had had about 50 to 65 starts on PET-MAD, where later ones have 112."], "formation_energy_eV": {"reaction": "2 CH4(g) + 2 NH3(g) → CH3N(CH2)NH2* + 3.5 H2(g)", "rev-vdW-DF2": 1.53, "r²SCAN+rVV10": 1.7, "optB88-vdW": 1.57, "RPBE": 3.32, "range": "1.79 eV, 88% of their mean size (0.17 eV without RPBE)", "signs": "agree"}, "in_rev-vdW-DF2": {"bonded": "C to 3 Mo; N to 1 Mo (×2)", "bonds_to_the_slab_Å": {"C1–Mo(s)": [2.34, 2.37, 2.69], "N4–Mo(s)": [2.24], "N9–Mo(s)": [2.29]}, "own_bonds_Å": {"C1–N4": 1.5, "N4–C5": 1.47, "N4–N9": 1.45}, "bader_charge_e": -0.44, "bader_charges_e": {"C1": -0.18, "N4": -0.69, "C5": 0.29, "N9": -0.73}, "work_function_eV": {"clean": 4.84, "with_it": 3.62}, "d_band_centre_of_the_bonded_atoms_when_clean_eV": -0.21, "largest_move_of_a_slab_atom_Å": 0.13, "wavenumbers_cm-1": "113 133 180 217 251 288 308 318 468 486 520 567 756 887 1002 1038 1086 1118 1150 1190 1268 1304 1388 1421 1437 1542 2626 2883 2907 3004 3035 3212 3326", "poses_and_their_eV_above_it_on_the_structures_mesh": [["C to 3 Mo; N to 1 Mo (×2)", 0.0], ["C to 2 Mo; N to 1 Mo (×2)", 0.0], ["C to 1 Mo; N to 1 Mo (×2)", 0.18], ["C to 3 Mo; H to 1 Mo; N to 1 Mo", 0.6]], "structure_Å": "C1 0.00 0.00 1.83; H2 -0.68 0.61 2.45; H3 -0.18 -1.06 2.19; N4 1.42 0.39 2.15; C5 1.56 1.23 3.35; H6 2.61 1.56 3.43; H7 1.25 0.68 4.25; H8 0.93 2.12 3.21; N9 2.23 -0.82 2.24; H10 1.83 -1.47 2.93; H11 3.17 -0.53 2.54; Mo(s) -1.08 1.06 0.05; Mo(s) -0.16 -1.51 0.00; Mo(s) 1.67 1.11 0.04; Mo(s) 2.65 -1.53 0.10"}, "run_times": ["a search for a fragment's poses with the learned potential PET-MAD (75 atoms): 462 s on 16 vCPUs (AMD EPYC).", "relaxations with a learned potential, and not DFT (75 atoms): 27 s on one shared H100.", "rev-vdW-DF2 relaxation of a slab, 6 runs (64 to 75 atoms): 29 to 185 s each on 16 vCPUs (AMD EPYC).", "rev-vdW-DF2 single point on a slab, with a search for lower electronic states, 3 runs (64 to 75 atoms): 20 to 349 s each on 16 vCPUs (AMD EPYC).", "r²SCAN+rVV10 single point on a slab, with a search for lower electronic states, 2 runs (64 to 75 atoms): 166 to 197 s each on 16 vCPUs (AMD EPYC).", "optB88-vdW single point on a slab, with a search for lower electronic states, 2 runs (64 to 75 atoms): 41 to 52 s each on 16 vCPUs (AMD EPYC).", "RPBE single point on a slab, with a search for lower electronic states, 2 runs (64 to 75 atoms): 45 to 52 s each on 16 vCPUs (AMD EPYC).", "rev-vdW-DF2 force constants of an adsorbate by finite differences in the DFT code, 2 runs (75 atoms): 488 to 717 s each on 16 vCPUs (AMD EPYC)."]}